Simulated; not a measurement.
{"title": "Selective deposition: binding and first reactions of SiHCl₃ [trichlorosilane] on dried amorphous SiO₂, with strained, exposed Si and 1.4 free OH per nm²", "notation": "A star marks what is bound to the surface.", "series": [{"series": "Selective deposition: SiHCl₃ [trichlorosilane] on each surface", "what_changes": "the surface"}, {"series": "Selective deposition: each precursor on dried amorphous SiO₂, with strained, exposed Si and 1.4 free OH per nm²", "what_changes": "the precursor"}], "method": {"slab": "The slab was cut from a glass that the learned potential PET-MAD-S 1.6 quenched from the melt, and that r²SCAN+rVV10 relaxed to zero stress. Its lower part is held, and the cut bonds there are capped with H or OH. That potential chose which silanols to condense, and annealed the top, and r²SCAN+rVV10 then chose among several forms. For this record DFT relaxed all but the 34 held atoms of the slab's 95 (Si₂₉H₈O₅₈), in a periodic cell of 12.05 by 12.04 Å at 91° (1.45 nm²) that is 27.5 Å high.", "dft": "Plane-wave PAW DFT, with a cutoff of 540 eV (around which the plane waves fade out), the Γ point alone, Gaussian smearing of 0.01 eV and a dipole correction. Each gas is one molecule in a box, at the same cutoff. Structures were converged on r²SCAN+rVV10's own forces, to 0.03 eV/Å unless a doubt says otherwise, by our optimiser, in which a learned potential only chooses the next point. Each energy is then a single point with a search for lower electronic states, magnetic ones included. The values in HSE06-D3(BJ), optB88-vdW, rev-vdW-DF2 and ωB97M-V are such single points on r²SCAN+rVV10's structures, and not those methods' own minima or saddles.", "search_for_poses": "Poses of the whole molecule were proposed by the learned potential PET-MAD-S 1.6.0 and another learned potential, from 208 starts and by brief heating. DFT relaxed 7 of the lowest. The bound state is the lowest that stayed whole, of those and of the reactions' own starts, and a lower one may exist.", "search_for_reactions": "The sorts of reaction were chosen by rule, from the molecule's groups and the face's sites. Each was searched with the potential PET-MAD (PET-MAD-S 1.6, learned from r²SCAN without spin), with D3(BJ) added, from many docked starts at a few sites of each kind and from the lowest poses, by climbing from half-made bonds and by driving them. A second search with a learned potential proposed further paths. DFT followed the likeliest paths of the likeliest sorts, going by their tops and by how firmly their products are held. A product is its own path's, and a lower one may lie at another site. A saddle has a negative curvature in DFT, and was followed down on both sides. No barrier was searched for between the gas, the bound state and a path's own start. A lower path, or another reaction altogether, may exist.", "warnings": "The optimiser's points go through the program's interface for dynamics, which can warn of a trajectory's energy whenever the search jumps to an unrelated structure. A real change of electronic state at a given structure shows against its single point, and is then listed as a doubt.", "states": "All of these are r²SCAN+rVV10's, unless a key names another method. An atom's number is its place in the cell, and a bonded neighbour is any atom within about 1.3 times the sum of the covalent radii, which at a saddle can be a mere contact. Energies count from the surface before the step, with any arriving gas far away. An imaginary wavenumber is from DFT's curvature along a direction that the optimiser's model gave, so its size is a lower limit. A slab's gap and edges are those of the whole thin slab at its k-points, surface states and underside included, so they aren't the material's own. Where a molecule has no bound empty level, its LUMO is a state of its box. The dipole is the whole cell's, and is positive where its positive end is on top. Lists of vibrations hold the other atoms still, and so can give a smaller imaginary one. Positions are those of the molecule and the atoms that hold it, with the vacuum along +z."}, "known_errors": ["This method's transition states missed our check against measurements: r²SCAN+rVV10 put 18 of 19, mostly of small molecules on silicon and metals, lower against the gas than experiments do, and was off by 0.38 eV on average (76% of their mean size, or 3.7 decades in a rate at 250 °C), and rev-vdW-DF2 by 0.30 eV (59%). A second check judged r²SCAN+rVV10's mean errors by pass marks that we fixed beforehand. Its measurements are mostly of small molecules, and its desorptions mostly of weakly bound ones, near 200 K. The 55 free-energy barriers to desorption from metals were 22% off, mostly too high, which passes, but is no better than guessing one value for all (rev-vdW-DF2 was 30% off, mostly too low, and misses). Without Au and Ag r²SCAN+rVV10's error is 32%, which would miss. The 31 on bare oxides and graphite were 18% off, which passes (rev-vdW-DF2 was 29% off, and misses). The 20 prefactors of desorption were 1.5 decades off, mostly too high, which only just passes, but is no better than guessing one value for all. The 16 free-energy barriers to a first reaction on metals were 26% off, mostly too low, which misses (rev-vdW-DF2 was 26% off, mostly too low, and misses). The 14 free-energy barriers to a layer's decomposition on metals were 51% off, mostly too high, which misses, and is no better than guessing one value for all (rev-vdW-DF2 was 50% off, and misses). The worst was four times too high, in a perfect layer that left its fragments no free site, and 3 more layers gave no value. The 10 chances that a precursor reacts at a collision were 4.2 decades off, too high in 8, which misses, and is no better than guessing one value for all (rev-vdW-DF2 was 4.0 decades off, too high in 8, and misses). About half of those references are our estimates from the dose that saturates a face, whereas the calculation is for its best site. The 12 chances that H₂ or CH₄ reacts at a collision with a metal were 1.6 decades off, too high in 12, which passes (rev-vdW-DF2 was 1.0 decades off, too high in 10, and passes). The 43 full layers' densities were 27% off, which misses. On metals the outcome was right for 42 of 43 molecules that react on heating, and 18 of 27 that leave whole, which misses. Another 5 of its slowest cases hadn't ended. No rate was checked for a precursor of Mo, Ru or Hf, on a native oxide, or for any precursor on a layer.", "In r²SCAN+rVV10, 39 bound states moved by 0.02 eV on average (1% of the binding), and by 0.2 eV at most. The tops of 34 fastest reactions moved by 0.11 eV (11% of the barrier): four were lower by 0.1 to 0.5 eV, and three were higher, the worst by 0.8 and 1.2 eV. Once a slower reaction's top fell by 0.5 eV, which made it the fastest. Both searches share their potentials and their rules for sites, so they can miss the same path.", "Outside the rates, energies are electronic ones, extrapolated to no smearing, with no zero-point, thermal or entropy terms and no spin–orbit coupling. They hold for this slab and coverage, and the slab's size wasn't varied for this case.", "The face is one ideal slab, without steps, defects or impurities other than any that its description names, and it carries one such molecule in each cell.", "These are calculated steps on ideal slabs, and no forecast of whether or where a film grows, even where the methods agree. A rule that we built on such steps called 22 of 50 published cases of selective deposition rightly (44%), where always saying “no selectivity” gets 25.", "The dried SiO₂ slab isn't in its lowest form. The values here count from the slab as it was prepared, unless they say otherwise."], "doubts": ["This is one patch of 1.5 nm² of one glass, whose sites differ from each other and from other patches'. It has strained small rings, and hollows about 5 Å deep. Its two silanols are a vicinal pair, with no hydrogen bond. One top Si is strongly flattened, and may be unusually reactive."], "binding": {"value": {"quantity": "adsorption energy, which is negative where it binds. With its sign turned it's the barrier to desorption, if none lies in the way of adsorption", "eV": {"r²SCAN+rVV10": -0.57, "HSE06-D3(BJ)": -0.72, "optB88-vdW": -0.74, "rev-vdW-DF2": -0.51, "ωB97M-V": -0.63}, "agreement": "The slab's 5 methods with dispersion agree on the sign, and span 0.23 eV, or 40% of r²SCAN+rVV10's value."}, "relaxed_poses_above_the_lowest_in_r²SCAN+rVV10_eV": "0.00 (it reacted), 0.03 (it reacted), 0.25 (it reacted), 1.11, 1.11, 1.11, 1.14. These are the relaxations' own energies, before any search for a lower magnetic state.", "held_by": "no bond or hydrogen bond, going by distances", "shortest_distances_Å": {"its Cl to the face's H": 2.76}, "states": {"the surface alone": {"bonded_neighbours_Å": {"Si72": "O91 1.62, O60 1.64, O70 1.64, O93 1.66", "H92": "O91 0.96"}, "bader_charges_e": {"Si72": 3.35, "H92": 0.61}, "gap_eV": {"r²SCAN+rVV10": 5.8, "HSE06-D3(BJ)": 6.91}, "band_edges_from_the_vacuum_eV": {"r²SCAN+rVV10": {"highest_filled": -8.0, "lowest_empty": -2.2}, "HSE06-D3(BJ)": {"highest_filled": -8.93, "lowest_empty": -2.02}}, "dipole_e_Å": -0.41}, "the free molecule": {"bonded_neighbours_Å": {"Cl98": "Si96 2.03"}, "bader_charges_e": {"Cl98": -0.77}, "homo_lumo_gap_eV": {"r²SCAN+rVV10": 7.45, "HSE06-D3(BJ)": 8.21}}, "the bound molecule": {"bonded_neighbours_Å": {"Si72": "O91 1.62, O70 1.64, O60 1.64, O93 1.66", "H92": "O91 0.96", "Cl98": "Si96 2.04"}, "bader_charges_e": {"Si72": 3.35, "H92": 0.61, "Cl98": -0.76, "sum over the atoms from the gas": 0.02}, "gap_eV": {"r²SCAN+rVV10": 5.83, "HSE06-D3(BJ)": 6.97}, "dipole_e_Å": -0.33}}, "vibrations": {"method": "r²SCAN+rVV10, harmonic, with imaginary wavenumbers written as negative", "moving_atoms": "HCl3Si", "zero_point_energy_less_the_reactants_eV": 0.01, "wavenumbers_per_cm": [2323, 796, 790, 591, 578, 483, 245, 182, 172, 76, 50, 42, 33, 29, 19]}, "positions_Å": "O60 8.07 5.88 13.14; O70 9.82 6.14 15.11; Si72 8.28 5.70 14.76; O91 7.37 6.75 15.59; H92 6.43 6.59 15.59; O93 7.88 4.17 15.27; Si96 3.70 4.32 15.89; H97 2.74 5.35 16.30; Cl98 4.68 4.95 14.21; Cl99 2.73 2.58 15.50; Cl100 5.07 4.03 17.36"}, "reactions": [{"sort": "scission of its Si–Cl bond", "equation": "SiHCl₃ → SiHCl₂* + Cl*, opening one of the face's Si–O bonds", "reacting_bonds": {"where_the_path's_search_began": "with the molecule's Si brought to an O atom bonded to two Si, and its Cl to a Si atom bonded to four O, across the bond between those", "bonds_to_form": ["Si96–O78", "Cl99–Si71"], "bonds_to_break": ["Si96–Cl99", "O78–Si71"]}, "outcome": "One saddle was found on the path. The product has a lower form, which a learned potential found and DFT relaxed, and the way to it wasn't calculated. The reaction energy is that form's.", "values": [{"quantity": "barrier, from the bound molecule to the highest saddle", "eV": {"r²SCAN+rVV10": 0.34, "HSE06-D3(BJ)": 0.41, "optB88-vdW": 0.44, "rev-vdW-DF2": 0.33, "ωB97M-V": 0.39}, "agreement": "The slab's 5 methods with dispersion span 0.11 eV, or 32% of r²SCAN+rVV10's value."}, {"quantity": "energy of the highest saddle, from the reactants apart", "eV": {"r²SCAN+rVV10": -0.23, "HSE06-D3(BJ)": -0.31, "optB88-vdW": -0.29, "rev-vdW-DF2": -0.18, "ωB97M-V": -0.24}, "agreement": "The slab's 5 methods with dispersion agree on the sign, and span 0.13 eV, or 57% of r²SCAN+rVV10's value."}, {"quantity": "reaction energy with all the products on the surface, from the reactants apart", "eV": {"r²SCAN+rVV10": -1.43, "HSE06-D3(BJ)": -1.49, "optB88-vdW": -1.47, "rev-vdW-DF2": -1.28, "ωB97M-V": -1.47}, "agreement": "The slab's 5 methods with dispersion agree on the sign, and span 0.21 eV, or 15% of r²SCAN+rVV10's value."}], "notes": ["In the potential, 1 of the 18 paths that were found reached the product with no saddle."], "states": [{"state": "the path's start", "is": "a minimum", "energy_eV": -0.44, "lengths_Å": {"Si96–O78": 3.42, "Cl99–Si71": 4.28, "Si96–Cl99": 2.04, "O78–Si71": 1.67}, "bonded_neighbours_Å": {"Si71": "O65 1.66, O66 1.66, O78 1.67, O90 1.69", "O78": "Si74 1.64, Si71 1.67", "Si96": "H97 1.46, Cl98 2.03, Cl99 2.04, Cl100 2.05", "Cl99": "Si96 2.04"}, "bader_charges_e": {"Si71": 3.31, "O78": -1.66, "Si96": 2.96, "Cl99": -0.77, "sum over the atoms from the gas": 0.01}, "gap_eV": {"r²SCAN+rVV10": 5.76, "HSE06-D3(BJ)": 6.87}, "dipole_e_Å": -0.38}, {"state": "the saddle", "is": "a saddle", "energy_eV": -0.23, "lengths_Å": {"Si96–O78": 2.23, "Cl99–Si71": 2.32, "Si96–Cl99": 2.16, "O78–Si71": 1.79}, "angles_deg": {"Cl99–Si96–O78": 74, "Si71–O78–Si96": 111, "Si96–Cl99–Si71": 95, "O78–Si71–Cl99": 79}, "imaginary_wavenumber_per_cm": 91, "bonded_neighbours_Å": {"Si71": "O65 1.66, O66 1.70, O90 1.70, O78 1.79, Cl99 2.32", "O78": "Si74 1.64, Si71 1.79, Si96 2.23", "Si96": "H97 1.46, Cl100 2.04, Cl98 2.07, Cl99 2.16, O78 2.23", "Cl99": "Si96 2.16, Si71 2.32"}, "bader_charges_e": {"Si71": 3.3, "O78": -1.66, "Si96": 2.94, "Cl99": -0.76, "sum over the atoms from the gas": 0.03}, "gap_eV": {"r²SCAN+rVV10": 5.79, "HSE06-D3(BJ)": 6.88}, "dipole_e_Å": -0.31}, {"state": "the path's end", "is": "a minimum", "energy_eV": -1.26, "lengths_Å": {"Si96–O78": 1.64, "Cl99–Si71": 2.03, "Si96–Cl99": 3.69, "O78–Si71": 3.04}, "bonded_neighbours_Å": {"Si71": "O66 1.63, O65 1.65, O90 1.66, Cl99 2.03", "O78": "Si96 1.64, Si74 1.65", "Si96": "H97 1.46, O78 1.64, Cl98 2.03, Cl100 2.05", "Cl99": "Si71 2.03"}, "bader_charges_e": {"Si71": 3.29, "O78": -1.67, "Si96": 3.06, "Cl99": -0.78, "sum over the atoms from the gas": 0.06}, "gap_eV": {"r²SCAN+rVV10": 5.69, "HSE06-D3(BJ)": 6.58}, "dipole_e_Å": -0.48}, {"state": "the settled product", "bonded_neighbours_Å": {"Si71": "O66 1.63, O65 1.64, O90 1.66, Cl99 2.04", "O78": "Si74 1.63, Si96 1.64", "Si96": "H97 1.46, O78 1.64, Cl98 2.04, Cl100 2.04", "Cl99": "Si71 2.04"}, "bader_charges_e": {"Si71": 3.29, "O78": -1.68, "Si96": 3.06, "Cl99": -0.78}, "gap_eV": {"r²SCAN+rVV10": 5.78, "HSE06-D3(BJ)": 6.66}, "dipole_e_Å": -0.47}], "vibrations_at_its_top": {"method": "r²SCAN+rVV10, harmonic, with imaginary wavenumbers written as negative", "moving_atoms": "HCl3OSi2", "zero_point_energy_less_the_reactants_eV": 0.01, "wavenumbers_per_cm": [2358, 942, 819, 678, 638, 582, 549, 515, 460, 459, 409, 331, 254, 229, 188, 136, 101, 72, 56, 22, -35]}, "positions_Å": {"the saddle": "O65 10.29 1.51 13.42; O66 10.39 -0.87 13.95; Si71 9.41 0.45 14.35; Si74 7.38 2.74 14.66; O78 8.72 1.91 15.12; O90 7.91 -0.32 14.46; Si96 9.71 2.31 17.07; H97 10.17 3.47 16.31; Cl98 10.92 2.40 18.75; Cl99 10.42 0.37 16.44; Cl100 7.85 2.25 17.89", "the settled product": "O65 10.10 1.41 13.51; O66 10.50 -1.16 13.75; Si71 9.64 0.08 14.35; Si74 7.28 2.98 14.76; O78 8.55 2.52 15.68; O90 8.01 -0.18 14.49; Si96 9.05 2.78 17.21; H97 10.50 2.66 17.31; Cl98 8.07 1.47 18.43; Cl99 10.39 0.10 16.25; Cl100 8.58 4.64 17.91"}}, {"sort": "a reaction in which the face's Si–O bond parts", "equation": "SiHCl₃ → SiCl₃* + H*", "reacting_bonds": {"where_the_path's_search_began": "as in a pose that reacted while it was relaxed", "bonds_to_form": ["H97–Si71", "Si96–O78"], "bonds_to_break": ["Si71–O78"], "bonds_free_to_break_or_stay": ["Si96–H97"]}, "outcome": "One saddle was found on the path.", "values": [{"quantity": "barrier, from the bound molecule to the highest saddle", "eV": {"r²SCAN+rVV10": 0.66, "HSE06-D3(BJ)": 0.74, "optB88-vdW": 0.8, "rev-vdW-DF2": 0.68, "ωB97M-V": 0.78}, "agreement": "The slab's 5 methods with dispersion span 0.14 eV, or 21% of r²SCAN+rVV10's value."}, {"quantity": "energy of the highest saddle, from the reactants apart", "eV": {"r²SCAN+rVV10": 0.09, "HSE06-D3(BJ)": 0.02, "optB88-vdW": 0.07, "rev-vdW-DF2": 0.17, "ωB97M-V": 0.15}, "agreement": "The slab's 5 methods with dispersion agree on the sign, and span 0.15 eV, about a value near zero."}, {"quantity": "reaction energy with all the products on the surface, from the reactants apart", "eV": {"r²SCAN+rVV10": -1.65, "HSE06-D3(BJ)": -1.72, "optB88-vdW": -1.69, "rev-vdW-DF2": -1.5, "ωB97M-V": -1.68}, "agreement": "The slab's 5 methods with dispersion agree on the sign, and span 0.22 eV, or 13% of r²SCAN+rVV10's value."}], "notes": ["Where two minima follow each other on the path, the saddle between them wasn't located. They can differ in conformation or in bonding."], "states": [{"state": "the saddle", "is": "a saddle", "energy_eV": 0.09, "lengths_Å": {"H97–Si71": 1.78, "Si96–O78": 2.21, "Si71–O78": 1.77, "Si96–H97": 1.53}, "angles_deg": {"O78–Si71–H97": 78, "Si96–H97–Si71": 120, "Si71–O78–Si96": 91, "H97–Si96–O78": 70}, "imaginary_wavenumber_per_cm": 139, "bonded_neighbours_Å": {"Si71": "O65 1.66, O66 1.68, O90 1.69, O78 1.77, H97 1.78", "O78": "Si74 1.65, Si71 1.77, Si96 2.21", "Si96": "H97 1.53, Cl100 2.02, Cl98 2.03, Cl99 2.06, O78 2.21", "H97": "Si96 1.53, Si71 1.78"}, "bader_charges_e": {"Si71": 3.29, "O78": -1.66, "Si96": 3.0, "H97": -0.73, "sum over the atoms from the gas": 0.02}, "gap_eV": {"r²SCAN+rVV10": 5.49, "HSE06-D3(BJ)": 6.58}, "dipole_e_Å": -0.46}, {"state": "the path's end", "is": "a minimum", "energy_eV": -1.65, "lengths_Å": {"H97–Si71": 1.45, "Si96–O78": 1.61, "Si71–O78": 2.81, "Si96–H97": 2.71}, "bonded_neighbours_Å": {"Si71": "H97 1.45, O66 1.64, O65 1.65, O90 1.68", "O78": "Si96 1.61, Si74 1.65", "Si96": "O78 1.61, Cl100 2.02, Cl98 2.02, Cl99 2.04", "H97": "Si71 1.45"}, "bader_charges_e": {"Si71": 3.23, "O78": -1.68, "Si96": 3.13, "H97": -0.7, "sum over the atoms from the gas": 0.14}, "gap_eV": {"r²SCAN+rVV10": 6.01, "HSE06-D3(BJ)": 7.11}, "dipole_e_Å": -0.32}]}, {"sort": "exchange of its Cl with the face's O–H", "equation": "O–H* + SiHCl₃ → O–SiHCl₂* + HCl", "reacting_bonds": {"where_the_path's_search_began": "at an OH bonded to one Si, with that group's own hydrogen", "bonds_to_form": ["H92–Cl99", "Si96–O91"], "bonds_to_break": ["O91–H92", "Si96–Cl99"]}, "outcome": "One saddle was found on the path.", "values": [{"quantity": "barrier, from the bound molecule to the highest saddle", "eV": {"r²SCAN+rVV10": 0.89, "HSE06-D3(BJ)": 0.94, "optB88-vdW": 0.95, "rev-vdW-DF2": 0.89, "ωB97M-V": 0.96}, "agreement": "The slab's 5 methods with dispersion span 0.07 eV, or 8% of r²SCAN+rVV10's value."}, {"quantity": "energy of the highest saddle, from the reactants apart", "eV": {"r²SCAN+rVV10": 0.32, "HSE06-D3(BJ)": 0.22, "optB88-vdW": 0.22, "rev-vdW-DF2": 0.38, "ωB97M-V": 0.33}, "agreement": "The slab's 5 methods with dispersion agree on the sign, and span 0.16 eV, or 50% of r²SCAN+rVV10's value."}, {"quantity": "reaction energy with all the products on the surface, from the reactants apart", "eV": {"r²SCAN+rVV10": -0.77, "HSE06-D3(BJ)": -0.88, "optB88-vdW": -0.93, "rev-vdW-DF2": -0.71, "ωB97M-V": -0.83}, "agreement": "The slab's 5 methods with dispersion agree on the sign, and span 0.22 eV, or 29% of r²SCAN+rVV10's value."}, {"quantity": "reaction energy with the by-product in the gas, from the reactants apart", "eV": {"r²SCAN+rVV10": -0.53, "HSE06-D3(BJ)": -0.61, "optB88-vdW": -0.64, "rev-vdW-DF2": -0.48, "ωB97M-V": -0.6}, "agreement": "The slab's 5 methods with dispersion agree on the sign, and span 0.16 eV, or 30% of r²SCAN+rVV10's value."}, {"quantity": "desorption energy of the by-product, which includes the surface's relaxation afterwards, with no barrier searched for", "eV": {"r²SCAN+rVV10": 0.24, "HSE06-D3(BJ)": 0.27, "optB88-vdW": 0.29, "rev-vdW-DF2": 0.23, "ωB97M-V": 0.23}, "agreement": "The slab's 5 methods with dispersion agree on the sign, and span 0.06 eV, or 25% of r²SCAN+rVV10's value."}], "states": [{"state": "the saddle", "is": "a saddle", "energy_eV": 0.32, "lengths_Å": {"H92–Cl99": 1.83, "Si96–O91": 1.78, "O91–H92": 1.04, "Si96–Cl99": 2.44}, "angles_deg": {"O91–H92–Cl99": 129, "Si96–Cl99–H92": 59, "H92–O91–Si96": 97, "Cl99–Si96–O91": 75}, "imaginary_wavenumber_per_cm": 126, "bonded_neighbours_Å": {"O91": "H92 1.04, Si72 1.70, Si96 1.78", "H92": "O91 1.04", "Si96": "H97 1.46, O91 1.78, Cl98 2.03, Cl100 2.12, Cl99 2.44", "Cl99": "Si96 2.44"}, "bader_charges_e": {"O91": -1.57, "H92": 0.64, "Si96": 2.98, "Cl99": -0.71}, "gap_eV": {"r²SCAN+rVV10": 4.95, "HSE06-D3(BJ)": 5.79}, "dipole_e_Å": -0.68}, {"state": "the path's end", "is": "a minimum", "energy_eV": -0.77, "lengths_Å": {"H92–Cl99": 1.29, "Si96–O91": 1.63, "O91–H92": 2.0, "Si96–Cl99": 4.14}, "bonded_neighbours_Å": {"O91": "Si96 1.63, Si72 1.64", "H92": "Cl99 1.29", "Si96": "H97 1.46, O91 1.63, Cl98 2.03, Cl100 2.04", "Cl99": "H92 1.29"}, "bader_charges_e": {"O91": -1.67, "H92": 0.34, "Si96": 3.06, "Cl99": -0.35}, "gap_eV": {"r²SCAN+rVV10": 5.83, "HSE06-D3(BJ)": 6.79}, "dipole_e_Å": -0.53}, {"state": "the surface after the step", "is": "a minimum", "lengths_Å": {"Si96–O91": 1.62}, "bonded_neighbours_Å": {"O91": "Si96 1.62, Si72 1.62", "Si96": "H97 1.47, O91 1.62, Cl98 2.03, Cl100 2.04"}, "bader_charges_e": {"O91": -1.68, "Si96": 3.07}, "gap_eV": {"r²SCAN+rVV10": 5.85, "HSE06-D3(BJ)": 6.98}, "band_edges_from_the_vacuum_eV": {"r²SCAN+rVV10": {"highest_filled": -8.05, "lowest_empty": -2.2}, "HSE06-D3(BJ)": {"highest_filled": -8.98, "lowest_empty": -2.0}}, "dipole_e_Å": -0.44}]}], "other_sorts_that_were_searched": [{"sort": "exchange of its H with the face's O–H", "equation": "O–H* + SiHCl₃ → O–SiCl₃* + H₂", "outcome": "The potential ranked it behind those above, so DFT didn't follow it."}], "rates": {"about": "Rates are by transition-state theory, from each named method's energies on r²SCAN+rVV10's structures, with a value for each temperature. The spread is the range of the methods' logarithms. rev-vdW-DF2 and optB88-vdW are close kin, so their agreement shows little. Gases are ideal, with their translation, rigid rotation, symmetry number and spin. Calculated vibrations are r²SCAN+rVV10's harmonic ones, of the whole molecule and of the surface's light atoms that it engages. A small imaginary one counts as real, and any under 50 cm⁻¹ is raised to that. Estimated vibrations come from a rule of ours, which turns a gas's rigid motions into soft vibrations and is fitted to calculated ones, so their prefactors are only typical ones. On 919 calculated states, most of them outside that fit, it misses the free energy's thermal part by 12% on average (about 13-fold in a rate at 280 °C), and by far more with bulky ligands, so it's shifted to match a like calculated state where there is one. Every site is taken to cover 0.2 nm², to match the calculated one, to ignore its neighbours and to trap each molecule that strikes it while it's empty. Desorption follows from that by detailed balance. “At once” marks a constant over kT/h, about 10¹³ s⁻¹, where this theory fails and no spread is given. A reaction's rate is how fast an unreacted site is converted for good, if that were its only reaction. A product can fall back until its by-product leaves, or until a further step uses it up, which is assumed to take a second. Only the time that a site spends unreacted is counted, so a rate can exceed that step's. The rate includes the wait for a molecule, so it can't exceed the collisions, and methods that all reach that limit may still differ on the barrier. Tunnelling, other conformers and a weakly bound molecule's free gliding are left out, so the spread isn't the whole error. These are single steps on an ideal face, and not rates of growth.", "celsius": [150, 250, 350, 450], "gas_pressure_Pa": 10, "log10_collisions_with_a_site_per_second": [4.3, 4.3, 4.3, 4.2], "the_whole_molecule": {"vibrations": "calculated", "entropy_of_adsorption_J_per_mol_K_at_250_C_and_1_bar": -152, "desorption": {"log10_prefactor_per_second_at_250_C": 16.0, "arrhenius_activation_energy_eV_at_250_C": {"r²SCAN+rVV10": 0.46, "rev-vdW-DF2": 0.4, "optB88-vdW": 0.62, "HSE06-D3(BJ)": 0.6, "ωB97M-V": 0.52}, "log10_rate_constant_per_second": {"r²SCAN+rVV10": [10.5, 11.6, 12.3, 12.8], "rev-vdW-DF2": [11.3, 12.2, 12.8, "at once"], "optB88-vdW": [8.5, 10.0, 10.9, 11.6], "HSE06-D3(BJ)": [8.8, 10.2, 11.1, 11.8], "ωB97M-V": [9.8, 11.0, 11.8, 12.3], "spread": [2.8, 2.2, 1.9, null]}}, "log10_share_of_sites_taken_if_it_did_not_react": {"r²SCAN+rVV10": [-6.2, -7.3, -8.0, -8.5], "rev-vdW-DF2": [-6.9, -7.9, -8.5, -9.0], "optB88-vdW": [-4.2, -5.7, -6.7, -7.4], "HSE06-D3(BJ)": [-4.5, -5.9, -6.9, -7.5], "ωB97M-V": [-5.5, -6.7, -7.5, -8.1], "spread": [2.7, 2.2, 1.8, 1.6]}}, "reactions": [{"equation": "SiHCl₃ → SiHCl₂* + Cl*, opening one of the face's Si–O bonds", "note": "By r²SCAN+rVV10 at 250 °C its product mostly falls back, so its rate rests on the assumed further step, and would be higher if that is quicker.", "vibrations": "calculated", "over_its_transition_state_from_the_bound_molecule": {"log10_prefactor_per_second_at_250_C": 11.5, "arrhenius_activation_energy_eV_at_250_C": {"r²SCAN+rVV10": 0.34, "rev-vdW-DF2": 0.32, "optB88-vdW": 0.44, "HSE06-D3(BJ)": 0.4, "ωB97M-V": 0.38}, "log10_rate_constant_per_second": {"r²SCAN+rVV10": [7.5, 8.3, 8.8, 9.2], "rev-vdW-DF2": [7.7, 8.4, 8.9, 9.3], "optB88-vdW": [6.3, 7.3, 8.0, 8.5], "HSE06-D3(BJ)": [6.7, 7.6, 8.3, 8.7], "ωB97M-V": [7.0, 7.8, 8.4, 8.9], "spread": [1.4, 1.1, 0.9, 0.8]}}, "log10_reverse_rate_constant_per_second": {"r²SCAN+rVV10": [-1.4, 1.3, 3.1, 4.4], "rev-vdW-DF2": [-0.3, 2.2, 3.8, 5.1], "optB88-vdW": [-1.2, 1.4, 3.2, 4.5], "HSE06-D3(BJ)": [-1.3, 1.4, 3.2, 4.5], "ωB97M-V": [-1.8, 0.9, 2.8, 4.2], "spread": [1.5, 1.3, 1.0, 0.9]}, "log10_rate_of_first_reaching_its_product_per_site_per_second": {"r²SCAN+rVV10": [1.3, 1.0, 0.8, 0.6], "rev-vdW-DF2": [0.8, 0.5, 0.4, 0.3], "optB88-vdW": [2.1, 1.6, 1.3, 1.1], "HSE06-D3(BJ)": [2.3, 1.7, 1.4, 1.2], "ωB97M-V": [1.5, 1.1, 0.9, 0.7], "spread": [1.5, 1.2, 1.0, 0.9]}, "log10_rate_per_site_per_second_if_it_were_the_only_reaction": {"r²SCAN+rVV10": [1.3, -0.3, -2.3, -3.8], "rev-vdW-DF2": [0.6, -1.7, -3.5, -4.8], "optB88-vdW": [2.1, 0.1, -1.9, -3.5], "HSE06-D3(BJ)": [2.2, 0.3, -1.8, -3.3], "ωB97M-V": [1.5, 0.1, -1.9, -3.4], "spread": [1.6, 2.0, 1.7, 1.5]}}, {"equation": "SiHCl₃ → SiCl₃* + H*", "note": "By r²SCAN+rVV10 at 450 °C its product mostly falls back, so its rate rests on the assumed further step, and would be higher if that is quicker.", "vibrations": "calculated", "over_its_transition_state_from_the_bound_molecule": {"log10_prefactor_per_second_at_250_C": 11.6, "arrhenius_activation_energy_eV_at_250_C": {"r²SCAN+rVV10": 0.66, "rev-vdW-DF2": 0.68, "optB88-vdW": 0.8, "HSE06-D3(BJ)": 0.74, "ωB97M-V": 0.77}, "log10_rate_constant_per_second": {"r²SCAN+rVV10": [3.8, 5.3, 6.3, 7.0], "rev-vdW-DF2": [3.6, 5.1, 6.2, 6.9], "optB88-vdW": [2.1, 3.9, 5.2, 6.1], "HSE06-D3(BJ)": [2.9, 4.6, 5.7, 6.5], "ωB97M-V": [2.4, 4.2, 5.4, 6.3], "spread": [1.7, 1.4, 1.1, 0.9]}}, "log10_reverse_rate_constant_per_second": {"r²SCAN+rVV10": [-7.5, -3.6, -0.9, 1.0], "rev-vdW-DF2": [-6.7, -2.9, -0.4, 1.5], "optB88-vdW": [-7.7, -3.7, -1.1, 0.9], "HSE06-D3(BJ)": [-7.5, -3.6, -0.9, 1.0], "ωB97M-V": [-8.5, -4.4, -1.6, 0.4], "spread": [1.8, 1.5, 1.2, 1.1]}, "log10_rate_of_first_reaching_its_product_per_site_per_second": {"r²SCAN+rVV10": [-2.4, -2.0, -1.7, -1.5], "rev-vdW-DF2": [-3.3, -2.8, -2.4, -2.0], "optB88-vdW": [-2.1, -1.8, -1.5, -1.3], "HSE06-D3(BJ)": [-1.6, -1.3, -1.2, -1.0], "ωB97M-V": [-3.0, -2.5, -2.2, -1.9], "spread": [1.7, 1.5, 1.2, 1.0]}, "log10_rate_per_site_per_second_if_it_were_the_only_reaction": {"r²SCAN+rVV10": [-2.4, -2.0, -1.8, -2.5], "rev-vdW-DF2": [-3.3, -2.8, -2.5, -3.5], "optB88-vdW": [-2.1, -1.8, -1.5, -2.3], "HSE06-D3(BJ)": [-1.6, -1.3, -1.2, -2.0], "ωB97M-V": [-3.0, -2.5, -2.2, -2.4], "spread": [1.7, 1.5, 1.3, 1.5]}}, {"equation": "O–H* + SiHCl₃ → O–SiHCl₂* + HCl", "vibrations": "calculated and estimated", "over_its_transition_state_from_the_bound_molecule": {"log10_prefactor_per_second_at_250_C": 11.5, "log10_rate_constant_per_second": {"r²SCAN+rVV10": [1.0, 3.0, 4.4, 5.4], "rev-vdW-DF2": [1.0, 3.0, 4.3, 5.3], "optB88-vdW": [0.2, 2.4, 3.8, 4.9], "HSE06-D3(BJ)": [0.4, 2.5, 4.0, 5.0], "ωB97M-V": [0.2, 2.3, 3.8, 4.9], "spread": [0.8, 0.7, 0.6, 0.5]}}, "log10_rate_per_site_per_second_if_it_were_the_only_reaction": {"r²SCAN+rVV10": [-5.2, -4.3, -3.7, -3.2], "rev-vdW-DF2": [-6.0, -4.9, -4.2, -3.6], "optB88-vdW": [-4.0, -3.3, -2.8, -2.5], "HSE06-D3(BJ)": [-4.1, -3.4, -2.9, -2.5], "ωB97M-V": [-5.3, -4.4, -3.7, -3.3], "spread": [2.0, 1.6, 1.4, 1.1]}}]}, "run_times": ["placing of the adsorbate's starts, by geometry alone: 3 s on 4 vCPUs (AMD EPYC).", "relaxations with a learned potential, and not DFT, 2 runs (100 atoms): 1 to 23 s each on one shared H100.", "anneals by molecular dynamics, and relaxations with a learned potential, and not DFT, 4 runs (98 to 100 atoms): 23 to 53 s each on one shared H100.", "search for poses with the learned potential PET-MAD-S 1.6.0 and D3 (100 atoms): 1,241 s on 16 vCPUs (AMD EPYC).", "r²SCAN+rVV10 relaxation, with the learned potential PET-MAD choosing the steps, 14 runs (95 to 100 atoms): 32 to 172 s each on 16 vCPUs (AMD EPYC, Intel Xeon).", "r²SCAN+rVV10 single point, with a search for lower electronic states, 18 runs (95 to 100 atoms): 38 to 203 s each on 16 vCPUs (AMD EPYC, Intel Xeon).", "r²SCAN+rVV10 relaxation of a molecule in the DFT code, with the learned potential PET-MAD choosing the steps, 2 runs (2 to 5 atoms): 26 to 40 s each on 8 vCPUs (AMD EPYC, Intel Xeon).", "r²SCAN+rVV10 single point of a molecule in the DFT code, with a search for lower electronic states, 2 runs (2 to 5 atoms): 30 to 41 s each on 8 vCPUs (AMD EPYC, Intel Xeon).", "search for the step's paths with the learned potential PET-MAD and D3(BJ), 3 runs (100 atoms): 1,380 to 4,706 s each on 16 vCPUs (AMD EPYC, Intel Xeon).", "first guesses at the step's saddles with the learned potential PET-MAD and D3(BJ), 3 runs (100 atoms): 253 to 475 s each on 16 vCPUs (AMD EPYC, Intel Xeon).", "searches for saddles and their ends with a learned potential, and not DFT, 9 runs (100 atoms): 22 to 239 s each on one shared H100.", "turning groups about their bonds, with no energies, 3 runs: 3 s each on 4 vCPUs (AMD EPYC).", "checks of the proposed structures with the learned potential PET-MAD and D3(BJ), 3 runs (100 atoms): 184 to 357 s each on 8 vCPUs (AMD EPYC, Intel Xeon).", "r²SCAN+rVV10 search for saddles and their ends in the DFT code, with the learned potential PET-MAD choosing the steps, 3 runs (100 atoms): 761 to 4,278 s each on 32 vCPUs (AMD EPYC, Intel Xeon).", "rev-vdW-DF2 single point, with a search for lower electronic states, 3 runs (95 to 100 atoms): 32 to 85 s each on 16 vCPUs (AMD EPYC, Intel Xeon).", "optB88-vdW single point, with a search for lower electronic states, 3 runs (95 to 100 atoms): 43 to 86 s each on 16 vCPUs (Intel Xeon).", "HSE06-D3(BJ) single point, with a search for lower electronic states, 3 runs (95 to 100 atoms): 134 to 733 s each on 16 vCPUs (AMD EPYC, Intel Xeon).", "ωB97M-V single point, with a search for lower electronic states, 3 runs (95 to 100 atoms): 473 to 1,075 s each on 16 vCPUs (AMD EPYC, Intel Xeon).", "rev-vdW-DF2 single point of a molecule in the DFT code, with a search for lower electronic states, 2 runs (2 to 5 atoms): 13 to 62 s each on 8 vCPUs (AMD EPYC, Intel Xeon).", "optB88-vdW single point of a molecule in the DFT code, with a search for lower electronic states, 2 runs (2 to 5 atoms): 13 to 64 s each on 8 vCPUs (AMD EPYC, Intel Xeon).", "HSE06-D3(BJ) single point of a molecule in the DFT code, with a search for lower electronic states, 2 runs (2 to 5 atoms): 12 to 54 s each on 8 vCPUs (AMD EPYC, Intel Xeon).", "ωB97M-V single point of a molecule in the DFT code, with a search for lower electronic states, 2 runs (2 to 5 atoms): 33 to 196 s each on 8 vCPUs (AMD EPYC, Intel Xeon).", "rev-vdW-DF2 single points on 3 structures in the DFT code, with a search for lower electronic states, 2 runs (100 atoms): 85 s each on 16 vCPUs (AMD EPYC).", "optB88-vdW single points on 3 structures in the DFT code, with a search for lower electronic states, 2 runs (100 atoms): 129 to 262 s each on 16 vCPUs (Intel Xeon).", "HSE06-D3(BJ) single points on 3 structures in the DFT code, with a search for lower electronic states, 2 runs (100 atoms): 470 to 1,114 s each on 16 vCPUs (AMD EPYC, Intel Xeon).", "ωB97M-V single points on 3 structures in the DFT code, with a search for lower electronic states, 2 runs (100 atoms): 1,183 to 1,674 s each on 16 vCPUs (AMD EPYC).", "rev-vdW-DF2 single points on 4 structures in the DFT code, with a search for lower electronic states (100 atoms): 116 s on 16 vCPUs (AMD EPYC).", "optB88-vdW single points on 4 structures in the DFT code, with a search for lower electronic states (100 atoms): 344 s on 16 vCPUs (Intel Xeon).", "HSE06-D3(BJ) single points on 4 structures in the DFT code, with a search for lower electronic states (100 atoms): 1,955 s on 16 vCPUs (Intel Xeon).", "ωB97M-V single points on 4 structures in the DFT code, with a search for lower electronic states (100 atoms): 2,586 s on 16 vCPUs (AMD EPYC).", "r²SCAN+rVV10 force constants by finite differences in the DFT code, 6 runs (95 to 100 atoms): 221 to 1,047 s each on 16 vCPUs (AMD EPYC, Intel Xeon).", "r²SCAN+rVV10 force constants by finite differences in the DFT code (5 atoms): 102 s on 8 vCPUs (AMD EPYC)."]}